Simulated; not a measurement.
{"series": "HfO2 with n Ba on cation sites and n anion vacancies, in a cell of 32 formula units, as a (001) film at -2% strain", "what_changes": "the number n", "about": "These values are gathered from the members' own records, and the series may have further members that aren't given here. A pair of members is compared in the methods that have both. The methods disagree on it if two put it in opposite orders, each by more than any stated margin, and it's otherwise too close to tell if one is within that margin. Signs are counted likewise. A percentage is null where the mean size is within the margin. Agreement between methods doesn't show that they're right.", "quantities": [{"quantity": "the monoclinic (P2₁/c) phase's energy over that of the polar phase in the film's named orientation, in meV per formula unit", "methods_and_checks": ["DFT, from structures that the learned potential PET-MAD proposed. Each semilocal functional has its own relaxations, and any other method is a single point on those of r²SCAN+rVV10. A film is a bulk cell, strained from its own composition's stress-free polar phase. This phase takes its lowest orientation on that plane in r²SCAN+rVV10, while the polar one that it's set against isn't turned. The other methods mostly keep that orientation, which needn't be their lowest. The nearest checks against measurements follow, for r²SCAN+rVV10. The tetragonal phase's energy over the monoclinic's at 0 K, against the heats of that change in hot HfO2 and ZrO2: 28% too high on 2 values (mark 30%); the change is 98% off. This missed our marks. Whether the dopants with which one lab found a high remanent polarisation (Y, La, Sr, Ba, Nd, Sm and Er) favour polar over monoclinic HfO2, at 6.25%, more than those with a low one (Al, Ga, In, Mg, Co and Ni): 42 of 42 pairs go the right way. This met our marks. The order within either group wasn't tested. Which way HfO2's phases move with more Y, Sr, Ba, Mg or Ce, against experiment: 5 of 6 go the right way. This met our marks. The wrong one is Mg's."], "members": [{"member": "n = 0 (Hf32O64)", "r²SCAN+rVV10": -36.4, "r²SCAN": -52.6, "PBEsol": -51.6, "LDA": -40.5, "HSE06": -56.7, "RPA@r²SCAN": -33.0}, {"member": "n = 1 (Hf31BaO63)", "r²SCAN+rVV10": -20.9, "r²SCAN": -35.7, "PBEsol": -34.6, "LDA": -23.5, "HSE06": -39.7}, {"member": "n = 2 (Hf30Ba2O62)", "note": "Its own record lists a doubt. The cell that is listed as the monoclinic phase is strongly distorted, and lies 36% of the way to the tetragonal phase.", "r²SCAN": 0.4, "PBEsol": 6.8, "LDA": 22.6, "HSE06": -11.8}]}, {"quantity": "the tetragonal (P4₂/nmc) phase's energy over that of the polar phase in the film's named orientation, in meV per formula unit", "methods_and_checks": ["DFT, from structures that the learned potential PET-MAD proposed. Each semilocal functional has its own relaxations, and any other method is a single point on those of r²SCAN+rVV10. A film is a bulk cell, strained from its own composition's stress-free polar phase. This phase takes its lowest orientation on that plane in r²SCAN+rVV10, while the polar one that it's set against isn't turned. The other methods mostly keep that orientation, which needn't be their lowest. The nearest checks against measurements follow, for r²SCAN+rVV10. The tetragonal phase's energy over the monoclinic's at 0 K, against the heats of that change in hot HfO2 and ZrO2: 28% too high on 2 values (mark 30%); the change is 98% off. This missed our marks. Whether the dopants with which one lab found a high remanent polarisation (Y, La, Sr, Ba, Nd, Sm and Er) favour polar over monoclinic HfO2, at 6.25%, more than those with a low one (Al, Ga, In, Mg, Co and Ni): 42 of 42 pairs go the right way. This met our marks. The order within either group wasn't tested. Which way HfO2's phases move with more Y, Sr, Ba, Mg or Ce, against experiment: 5 of 6 go the right way. This met our marks. The wrong one is Mg's."], "members": [{"member": "n = 0 (Hf32O64)", "r²SCAN+rVV10": 74.9, "r²SCAN": 77.1, "PBEsol": 68.4, "LDA": 60.4, "HSE06": 61.9, "RPA@r²SCAN": 68.8}, {"member": "n = 1 (Hf31BaO63)", "note": "Its own record lists a doubt. The cell that is listed as tetragonal is so only on average. It has distorted with the cell's own period, and only 55% of the Hf and Zr that could have eight bonds keep them. An undistorted tetragonal phase would lie higher.", "r²SCAN+rVV10": 59.8, "r²SCAN": 61.1, "PBEsol": 50.4, "LDA": 44.1, "HSE06": 49.3}, {"member": "n = 2 (Hf30Ba2O62)", "note": "Its own record lists a doubt. The cell that is listed as tetragonal is so only on average. It has distorted with the cell's own period, and only 31% of the Hf and Zr that could have eight bonds keep them. An undistorted tetragonal phase would lie higher.", "r²SCAN": 9.1, "PBEsol": 2.7, "LDA": 0.5, "HSE06": -3.1}]}, {"quantity": "the best-oriented polar phase's energy over that of the polar phase in the film's named orientation, in meV per formula unit", "methods_and_checks": ["DFT, from structures that the learned potential PET-MAD proposed. Each semilocal functional has its own relaxations, and any other method is a single point on those of r²SCAN+rVV10. A film is a bulk cell, strained from its own composition's stress-free polar phase. This phase takes its lowest orientation on that plane in r²SCAN+rVV10, while the polar one that it's set against isn't turned. The other methods mostly keep that orientation, which needn't be their lowest. The nearest checks against measurements follow, for r²SCAN+rVV10. The tetragonal phase's energy over the monoclinic's at 0 K, against the heats of that change in hot HfO2 and ZrO2: 28% too high on 2 values (mark 30%); the change is 98% off. This missed our marks. Whether the dopants with which one lab found a high remanent polarisation (Y, La, Sr, Ba, Nd, Sm and Er) favour polar over monoclinic HfO2, at 6.25%, more than those with a low one (Al, Ga, In, Mg, Co and Ni): 42 of 42 pairs go the right way. This met our marks. The order within either group wasn't tested. Which way HfO2's phases move with more Y, Sr, Ba, Mg or Ce, against experiment: 5 of 6 go the right way. This met our marks. The wrong one is Mg's."], "members": [{"member": "n = 0 (Hf32O64)", "r²SCAN+rVV10": -24.0, "r²SCAN": -22.9, "PBEsol": -22.9, "LDA": -24.3, "HSE06": -34.7, "RPA@r²SCAN": -24.8}, {"member": "n = 1 (Hf31BaO63)", "r²SCAN+rVV10": -23.2, "r²SCAN": -22.2, "PBEsol": -22.4, "LDA": -23.5, "HSE06": -33.5}, {"member": "n = 2 (Hf30Ba2O62)", "r²SCAN+rVV10": -22.5, "r²SCAN": -21.6, "PBEsol": -21.7, "LDA": -22.7, "HSE06": -32.2}], "agreement": {"margin": 2.0, "all methods": {"on_each_member's_sign": {"agree": 3, "disagree": 0}, "on_each_pair's_order": {"agree": 0, "disagree": 0, "too_close_to_tell": 3}}, "r²SCAN against r²SCAN+rVV10": {"on_each_member's_sign": {"agree": 3, "disagree": 0}, "on_each_pair's_order": {"agree": 0, "disagree": 0, "too_close_to_tell": 3}, "mean_difference": 1.0, "mean_absolute_difference_as_percent_of_the_mean_size": 4.3, "mean_absolute_difference_in_changes_between_members_as_percent_of_their_mean_size": null}, "PBEsol against r²SCAN+rVV10": {"on_each_member's_sign": {"agree": 3, "disagree": 0}, "on_each_pair's_order": {"agree": 0, "disagree": 0, "too_close_to_tell": 3}, "mean_difference": 0.9, "mean_absolute_difference_as_percent_of_the_mean_size": 3.9, "mean_absolute_difference_in_changes_between_members_as_percent_of_their_mean_size": null}, "LDA against r²SCAN+rVV10": {"on_each_member's_sign": {"agree": 3, "disagree": 0}, "on_each_pair's_order": {"agree": 0, "disagree": 0, "too_close_to_tell": 3}, "mean_difference": -0.267, "mean_absolute_difference_as_percent_of_the_mean_size": 1.1, "mean_absolute_difference_in_changes_between_members_as_percent_of_their_mean_size": null}, "HSE06 against r²SCAN+rVV10": {"on_each_member's_sign": {"agree": 3, "disagree": 0}, "on_each_pair's_order": {"agree": 0, "disagree": 0, "too_close_to_tell": 3}, "mean_difference": -10.2, "mean_absolute_difference_as_percent_of_the_mean_size": 44.0, "mean_absolute_difference_in_changes_between_members_as_percent_of_their_mean_size": null}}}, {"quantity": "the polar phase's gap, in eV", "methods_and_checks": ["DFT, from structures that the learned potential PET-MAD proposed. Each semilocal functional has its own relaxations, and any other method is a single point on those of r²SCAN+rVV10. A film is a bulk cell, strained from its own composition's stress-free polar phase. The gap counts a defect's level. The nearest checks against measurements follow. The HSE06 gap, against a film of Hf0.5Zr0.5O2: 6% too high on 1 value (mark 10%). This met our marks."], "members": [{"member": "n = 0 (Hf32O64)", "r²SCAN+rVV10": 4.96, "r²SCAN": 4.97, "PBEsol": 4.35, "LDA": 4.32, "HSE06": 6.13, "G₀W₀@r²SCAN": 6.52}, {"member": "n = 1 (Hf31BaO63)", "r²SCAN+rVV10": 4.58, "r²SCAN": 4.59, "PBEsol": 4.0, "LDA": 3.98, "HSE06": 5.67}, {"member": "n = 2 (Hf30Ba2O62)", "r²SCAN+rVV10": 4.41, "r²SCAN": 4.45, "PBEsol": 3.84, "LDA": 3.82, "HSE06": 5.49}], "agreement": {"margin": 0.03, "all methods": {"on_each_member's_sign": {"agree": 3, "disagree": 0}, "on_each_pair's_order": {"agree": 3, "disagree": 0}}, "r²SCAN against r²SCAN+rVV10": {"on_each_member's_sign": {"agree": 3, "disagree": 0}, "on_each_pair's_order": {"agree": 3, "disagree": 0}, "mean_difference": 0.02, "mean_absolute_difference_as_percent_of_the_mean_size": 0.4, "mean_absolute_difference_in_changes_between_members_as_percent_of_their_mean_size": 5.5}, "PBEsol against r²SCAN+rVV10": {"on_each_member's_sign": {"agree": 3, "disagree": 0}, "on_each_pair's_order": {"agree": 3, "disagree": 0}, "mean_difference": -0.587, "mean_absolute_difference_as_percent_of_the_mean_size": 12.6, "mean_absolute_difference_in_changes_between_members_as_percent_of_their_mean_size": 7.3}, "LDA against r²SCAN+rVV10": {"on_each_member's_sign": {"agree": 3, "disagree": 0}, "on_each_pair's_order": {"agree": 3, "disagree": 0}, "mean_difference": -0.61, "mean_absolute_difference_as_percent_of_the_mean_size": 13.1, "mean_absolute_difference_in_changes_between_members_as_percent_of_their_mean_size": 9.1}, "HSE06 against r²SCAN+rVV10": {"on_each_member's_sign": {"agree": 3, "disagree": 0}, "on_each_pair's_order": {"agree": 3, "disagree": 0}, "mean_difference": 1.11, "mean_absolute_difference_as_percent_of_the_mean_size": 23.9, "mean_absolute_difference_in_changes_between_members_as_percent_of_their_mean_size": 16.4}}}, {"quantity": "the barrier to uniform reversal by the tetragonal structure, in meV per formula unit", "methods_and_checks": ["DFT, from structures that the learned potential PET-MAD proposed. Each semilocal functional has its own relaxations, and any other method is a single point on those of r²SCAN+rVV10. A film is a bulk cell, strained from its own composition's stress-free polar phase. A barrier is its top over the starting state, so it leaves out the larger climb from any lower structure on the way. Barriers have no measured values. The nearest checks against measurements follow, for r²SCAN+rVV10. The steepest slope of a uniform reversal's energy against its polarisation, on the route where it's least, against the coercive fields along c of (111) HfO2 films with Ce, Y or Zr: 7.7 times as large on 5 values (mark 50%). This missed our marks. Films switch by nuclei and moving walls."], "members": [{"member": "n = 0 (Hf32O64)", "r²SCAN+rVV10": 90.6, "r²SCAN": 90.0, "PBEsol": 83.0, "LDA": 80.6, "HSE06": 81.9, "RPA@r²SCAN": 85.4}, {"member": "n = 1 (Hf31BaO63)", "r²SCAN+rVV10": 101.9, "r²SCAN": 98.2, "PBEsol": 91.0, "LDA": 90.8, "HSE06": 92.0}, {"member": "n = 2 (Hf30Ba2O62)", "note": "No value, as the reversed state relaxed to a structure nearer to the tetragonal phase."}], "agreement": {"margin": 2.0, "all methods": {"on_each_member's_sign": {"agree": 2, "disagree": 0}, "on_each_pair's_order": {"agree": 1, "disagree": 0}}, "r²SCAN against r²SCAN+rVV10": {"on_each_member's_sign": {"agree": 2, "disagree": 0}, "on_each_pair's_order": {"agree": 1, "disagree": 0}, "mean_difference": -2.15, "mean_absolute_difference_as_percent_of_the_mean_size": 2.2, "mean_absolute_difference_in_changes_between_members_as_percent_of_their_mean_size": 27.4}, "PBEsol against r²SCAN+rVV10": {"on_each_member's_sign": {"agree": 2, "disagree": 0}, "on_each_pair's_order": {"agree": 1, "disagree": 0}, "mean_difference": -9.25, "mean_absolute_difference_as_percent_of_the_mean_size": 9.6, "mean_absolute_difference_in_changes_between_members_as_percent_of_their_mean_size": 29.2}, "LDA against r²SCAN+rVV10": {"on_each_member's_sign": {"agree": 2, "disagree": 0}, "on_each_pair's_order": {"agree": 1, "disagree": 0}, "mean_difference": -10.6, "mean_absolute_difference_as_percent_of_the_mean_size": 11.0, "mean_absolute_difference_in_changes_between_members_as_percent_of_their_mean_size": 9.7}, "HSE06 against r²SCAN+rVV10": {"on_each_member's_sign": {"agree": 2, "disagree": 0}, "on_each_pair's_order": {"agree": 1, "disagree": 0}, "mean_difference": -9.3, "mean_absolute_difference_as_percent_of_the_mean_size": 9.7, "mean_absolute_difference_in_changes_between_members_as_percent_of_their_mean_size": 10.6}}}, {"quantity": "the barrier to uniform reversal across the cation planes, in meV per formula unit", "methods_and_checks": ["DFT, from structures that the learned potential PET-MAD proposed. Each semilocal functional has its own relaxations, and any other method is a single point on those of r²SCAN+rVV10. A film is a bulk cell, strained from its own composition's stress-free polar phase. A barrier is its top over the starting state, so it leaves out the larger climb from any lower structure on the way. Barriers have no measured values. The nearest checks against measurements follow, for r²SCAN+rVV10. The steepest slope of a uniform reversal's energy against its polarisation, on the route where it's least, against the coercive fields along c of (111) HfO2 films with Ce, Y or Zr: 7.7 times as large on 5 values (mark 50%). This missed our marks. Films switch by nuclei and moving walls."], "members": [{"member": "n = 0 (Hf32O64)", "note": "Its own record lists a doubt. In LDA the band across the cation planes settled on another way than in r²SCAN+rVV10, so its top (142.1 meV per formula unit) isn't counted as this route's barrier.", "r²SCAN+rVV10": 164.6, "r²SCAN": 173.9, "PBEsol": 168.0, "HSE06": 188.9, "RPA@r²SCAN": 181.8}, {"member": "n = 1 (Hf31BaO63)", "note": "Its own record lists a doubt. In PBEsol the band across the cation planes settled on another way than in r²SCAN+rVV10, so its top (136.3 meV per formula unit) isn't counted as this route's barrier.", "r²SCAN+rVV10": 137.8, "r²SCAN": 147.4, "LDA": 135.6, "HSE06": 154.3}, {"member": "n = 2 (Hf30Ba2O62)", "r²SCAN+rVV10": 127.4, "r²SCAN": 132.7, "PBEsol": 126.0, "LDA": 129.2, "HSE06": 139.2}], "agreement": {"margin": 2.0, "all methods": {"on_each_member's_sign": {"agree": 3, "disagree": 0}, "on_each_pair's_order": {"agree": 3, "disagree": 0}}, "r²SCAN against r²SCAN+rVV10": {"on_each_member's_sign": {"agree": 3, "disagree": 0}, "on_each_pair's_order": {"agree": 3, "disagree": 0}, "mean_difference": 8.07, "mean_absolute_difference_as_percent_of_the_mean_size": 5.6, "mean_absolute_difference_in_changes_between_members_as_percent_of_their_mean_size": 11.6}, "HSE06 against r²SCAN+rVV10": {"on_each_member's_sign": {"agree": 3, "disagree": 0}, "on_each_pair's_order": {"agree": 3, "disagree": 0}, "mean_difference": 17.5, "mean_absolute_difference_as_percent_of_the_mean_size": 12.2, "mean_absolute_difference_in_changes_between_members_as_percent_of_their_mean_size": 33.6}, "PBEsol against r²SCAN+rVV10": {"on_each_member's_sign": {"agree": 2, "disagree": 0}, "on_each_pair's_order": {"agree": 1, "disagree": 0}, "mean_difference": 1.0, "mean_absolute_difference_as_percent_of_the_mean_size": 1.6, "mean_absolute_difference_in_changes_between_members_as_percent_of_their_mean_size": 12.9}, "LDA against r²SCAN+rVV10": {"on_each_member's_sign": {"agree": 2, "disagree": 0}, "on_each_pair's_order": {"agree": 1, "disagree": 0}, "mean_difference": -0.2, "mean_absolute_difference_as_percent_of_the_mean_size": 1.5, "mean_absolute_difference_in_changes_between_members_as_percent_of_their_mean_size": 38.5}}}, {"quantity": "the barrier on the lowest free path found, in meV per formula unit", "methods_and_checks": ["DFT, from structures that the learned potential PET-MAD proposed. Each semilocal functional has its own relaxations, and any other method is a single point on those of r²SCAN+rVV10. A film is a bulk cell, strained from its own composition's stress-free polar phase. A barrier is its top over the starting state, so it leaves out the larger climb from any lower structure on the way. On a free path the rows of atoms needn't reverse in step, so its barrier depends on the cell's size. The main method is r²SCAN+rVV10. The other methods have only the saddle that is highest in the main one. Barriers have no measured values. The nearest checks against measurements follow, for r²SCAN+rVV10. The steepest slope of a uniform reversal's energy against its polarisation, on the route where it's least, against the coercive fields along c of (111) HfO2 films with Ce, Y or Zr: 7.7 times as large on 5 values (mark 50%). This missed our marks. Films switch by nuclei and moving walls."], "members": [{"member": "n = 0 (Hf32O64)", "r²SCAN+rVV10": 33.2, "r²SCAN": 34.0, "PBEsol": 32.2, "LDA": 34.0, "HSE06": 36.1}, {"member": "n = 1 (Hf31BaO63)", "note": "Its own record lists a doubt. In PET-MAD the free path passes through a structure 35 meV per formula unit below both polar states. The barrier that is given counts from the start, and the climb out of that structure is larger.", "r²SCAN+rVV10": 30.6, "r²SCAN": 30.9, "PBEsol": 29.2, "LDA": 31.3, "HSE06": 32.2}, {"member": "n = 2 (Hf30Ba2O62)", "note": "Not every route had a reversed state to search towards. Its own record lists a doubt. In PET-MAD the free path passes through a structure 37 meV per formula unit below both polar states. The barrier that is given counts from the start, and the climb out of that structure is larger.", "r²SCAN+rVV10": 13.3, "r²SCAN": 14.2, "PBEsol": 13.2, "LDA": 13.9, "HSE06": 14.9}], "agreement": {"margin": 2.0, "all methods": {"on_each_member's_sign": {"agree": 3, "disagree": 0}, "on_each_pair's_order": {"agree": 3, "disagree": 0}}, "r²SCAN against r²SCAN+rVV10": {"on_each_member's_sign": {"agree": 3, "disagree": 0}, "on_each_pair's_order": {"agree": 3, "disagree": 0}, "mean_difference": 0.667, "mean_absolute_difference_as_percent_of_the_mean_size": 2.6, "mean_absolute_difference_in_changes_between_members_as_percent_of_their_mean_size": 3.0}, "PBEsol against r²SCAN+rVV10": {"on_each_member's_sign": {"agree": 3, "disagree": 0}, "on_each_pair's_order": {"agree": 3, "disagree": 0}, "mean_difference": -0.833, "mean_absolute_difference_as_percent_of_the_mean_size": 3.2, "mean_absolute_difference_in_changes_between_members_as_percent_of_their_mean_size": 6.5}, "LDA against r²SCAN+rVV10": {"on_each_member's_sign": {"agree": 3, "disagree": 0}, "on_each_pair's_order": {"agree": 3, "disagree": 0}, "mean_difference": 0.7, "mean_absolute_difference_as_percent_of_the_mean_size": 2.7, "mean_absolute_difference_in_changes_between_members_as_percent_of_their_mean_size": 1.0}, "HSE06 against r²SCAN+rVV10": {"on_each_member's_sign": {"agree": 3, "disagree": 0}, "on_each_pair's_order": {"agree": 3, "disagree": 0}, "mean_difference": 2.03, "mean_absolute_difference_as_percent_of_the_mean_size": 7.9, "mean_absolute_difference_in_changes_between_members_as_percent_of_their_mean_size": 6.5}}}, {"quantity": "the polarisation that reverses by the tetragonal structure, in μC/cm²", "methods_and_checks": ["DFT, from structures that the learned potential PET-MAD proposed. Each semilocal functional has its own relaxations, and any other method is a single point on those of r²SCAN+rVV10. A film is a bulk cell, strained from its own composition's stress-free polar phase. The nearest checks against measurements follow, for r²SCAN+rVV10. The polarisation by the tetragonal route, against spontaneous ones inferred from Y-doped HfO2 films: 12% off on 3 values (mark 20%). This met our marks. That polarisation, against √3 times the remanent one of (111) HfO2 films with Ce, Y or Zr: 2.1 times as large on 5 values (mark 20%); the changes are 46% off; 2 of 2 go the right way. This missed our marks. A remanent value counts only the part of a film that is polar and switches."], "members": [{"member": "n = 0 (Hf32O64)", "r²SCAN+rVV10": 60.4, "r²SCAN": 58.7, "PBEsol": 60.4, "LDA": 62.2}, {"member": "n = 1 (Hf31BaO63)", "r²SCAN+rVV10": 53.8, "r²SCAN": 52.3, "PBEsol": 54.0, "LDA": 55.5}, {"member": "n = 2 (Hf30Ba2O62)", "note": "No value, as the reversed state relaxed to a structure nearer to the tetragonal phase."}], "agreement": {"margin": 0.3, "all methods": {"on_each_member's_sign": {"agree": 2, "disagree": 0}, "on_each_pair's_order": {"agree": 1, "disagree": 0}}, "r²SCAN against r²SCAN+rVV10": {"on_each_member's_sign": {"agree": 2, "disagree": 0}, "on_each_pair's_order": {"agree": 1, "disagree": 0}, "mean_difference": -1.6, "mean_absolute_difference_as_percent_of_the_mean_size": 2.8, "mean_absolute_difference_in_changes_between_members_as_percent_of_their_mean_size": 3.0}, "PBEsol against r²SCAN+rVV10": {"on_each_member's_sign": {"agree": 2, "disagree": 0}, "on_each_pair's_order": {"agree": 1, "disagree": 0}, "mean_difference": 0.1, "mean_absolute_difference_as_percent_of_the_mean_size": 0.2, "mean_absolute_difference_in_changes_between_members_as_percent_of_their_mean_size": 3.0}, "LDA against r²SCAN+rVV10": {"on_each_member's_sign": {"agree": 2, "disagree": 0}, "on_each_pair's_order": {"agree": 1, "disagree": 0}, "mean_difference": 1.75, "mean_absolute_difference_as_percent_of_the_mean_size": 3.1, "mean_absolute_difference_in_changes_between_members_as_percent_of_their_mean_size": 1.5}}}, {"quantity": "the polarisation that reverses across the cation planes, in μC/cm²", "methods_and_checks": ["DFT, from structures that the learned potential PET-MAD proposed. Each semilocal functional has its own relaxations, and any other method is a single point on those of r²SCAN+rVV10. A film is a bulk cell, strained from its own composition's stress-free polar phase. The nearest checks against measurements follow, for r²SCAN+rVV10. The polarisation by the tetragonal route, against spontaneous ones inferred from Y-doped HfO2 films: 12% off on 3 values (mark 20%). This met our marks. That polarisation, against √3 times the remanent one of (111) HfO2 films with Ce, Y or Zr: 2.1 times as large on 5 values (mark 20%); the changes are 46% off; 2 of 2 go the right way. This missed our marks. A remanent value counts only the part of a film that is polar and switches."], "members": [{"member": "n = 0 (Hf32O64)", "r²SCAN+rVV10": 66.7, "r²SCAN": 67.8, "PBEsol": 66.7, "LDA": 67.1}, {"member": "n = 1 (Hf31BaO63)", "r²SCAN+rVV10": 63.2, "r²SCAN": 64.3, "PBEsol": 63.4, "LDA": 63.7}, {"member": "n = 2 (Hf30Ba2O62)", "r²SCAN+rVV10": 59.2, "r²SCAN": 60.5, "PBEsol": 59.7, "LDA": 59.8}], "agreement": {"margin": 0.3, "all methods": {"on_each_member's_sign": {"agree": 3, "disagree": 0}, "on_each_pair's_order": {"agree": 3, "disagree": 0}}, "r²SCAN against r²SCAN+rVV10": {"on_each_member's_sign": {"agree": 3, "disagree": 0}, "on_each_pair's_order": {"agree": 3, "disagree": 0}, "mean_difference": 1.17, "mean_absolute_difference_as_percent_of_the_mean_size": 1.9, "mean_absolute_difference_in_changes_between_members_as_percent_of_their_mean_size": 2.7}, "PBEsol against r²SCAN+rVV10": {"on_each_member's_sign": {"agree": 3, "disagree": 0}, "on_each_pair's_order": {"agree": 3, "disagree": 0}, "mean_difference": 0.233, "mean_absolute_difference_as_percent_of_the_mean_size": 0.4, "mean_absolute_difference_in_changes_between_members_as_percent_of_their_mean_size": 6.7}, "LDA against r²SCAN+rVV10": {"on_each_member's_sign": {"agree": 3, "disagree": 0}, "on_each_pair's_order": {"agree": 3, "disagree": 0}, "mean_difference": 0.5, "mean_absolute_difference_as_percent_of_the_mean_size": 0.8, "mean_absolute_difference_in_changes_between_members_as_percent_of_their_mean_size": 2.7}}}]}